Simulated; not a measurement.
{"reaction": "GeMe3Et → GeMe2Et + Me", "what": "Loss of Me from ethyltrimethylgermane as a radical, in the gas", "ligands": {"Me": "methyl", "Et": "ethyl"}, "about": "Each species is calculated as one uncharged molecule in vacuum, in its lowest form found, whatever its form in a real solid, liquid or vapour. Molecules are chosen to fill series, and some have never been made.", "series": ["Loss of Me from MMe3Et as a radical, in the gas", "Loss of X from GeEtX3 as a radical, in the gas", "Loss of Me from GeMe3Z as a radical, in the gas"], "method": {"program": "The DFT code, in Gaussian basis sets, with all electrons and scalar relativity (X2C).", "structures": "Shapes, conformers and spins were searched with the learned potential OrbMol-v2. The lowest few of each spin were then relaxed in PBE0-D3(BJ), which also gave the harmonic vibrations. That used x2c-TZVPPall on C and H, and the energies' basis on other atoms.", "energies": "Single points on those structures, each with a search for lower electronic states, in x2c-TZVPPall (quadruple zeta from K on) with added diffuse functions, and with no counterpoise correction. Open shells are unrestricted, and so is a singlet where that lowers it. Each species has the spin that is lowest in ωB97M-V, which is the main method. ωB97M(2) is a double hybrid.", "CCSD(T)": "On restricted Hartree–Fock orbitals, in x2c-TZVPPall, plus MP2's change on going to x2c-QZVPPall with added diffuse functions. Hf to Hg instead have cc-pwCVTZ-PP and cc-pwCVQZ-PP, with core potentials. The valence is correlated, with any shells just under it, and the rest is frozen. It isn't extrapolated to a complete basis.", "thermal_terms": "An ideal gas at 1 bar, of rigid rotors with PBE0-D3(BJ)'s unscaled harmonic vibrations. The entropy of modes under about 100 cm⁻¹ is damped by Grimme's formula. Only one conformer counts, so entropies and free energies of floppy molecules are rough. All the methods share these terms, and the spin–orbit shift.", "charges_and_bond_orders": "Intrinsic charges and spin populations come from the DFT code's own form of intrinsic atomic orbitals, and bond orders are Wiberg–Mayer indices in similar orbitals.", "spin_orbit_coupling": "Only degenerate radicals' first-order lowering is counted, from their PBE0 orbitals, or for a free atom from the DFT code's built-in PBE atom."}, "check_against_measurements": "On 36 measured main-group bond enthalpies (nearly all to H, halogens or alkyls, and none of them to Ga or In), ωB97M-V is off by a mean of 10 kJ/mol (3.1%), and passes the marks that were set beforehand. Its changes between like molecules are 18% off, and 40 of the 40 clear ones have the right sign. The other methods' mean errors are PBE0-D3(BJ) 4.7% on 39, r²SCAN-D4 5.4% on 39, ωB97M(2) 3.3%, CCSD(T) 3.3% on 38. Cases that the two ωB97M functionals were probably fitted to don't count for those.", "check_of_the_search": "Of 139 random reactions that were searched again, with 2.5 times the effort and other random starts, 0 of 263 species and 2 of 32 saddles came out over 4 kJ/mol lower. The largest fall in a barrier was 41 kJ/mol (13%). The reaction enthalpies moved by a mean of 0.1 kJ/mol (0.04%). That leaves out 1 whose repeat hadn't ended.", "products_less_reactants": {"enthalpy_at_298_K_kJ_per_mol": {"ωB97M-V": 337.2, "PBE0-D3(BJ)": 328.0, "r²SCAN-D4": 310.9, "ωB97M(2)": 343.6, "CCSD(T)": 339.3}, "agreement": "The 5 values agree on its sign. They span 33 kJ/mol, or 10% of ωB97M-V's.", "its_parts_kJ_per_mol": {"ωB97M-V electronic energy": 352.5, "spin–orbit shift": 0.0, "PBE0-D3(BJ) zero-point energy": -20.4, "heating to 298 K": 5.0}, "PBE0-D3(BJ)_entropy_at_298_K_J_per_mol_K": 168, "ωB97M-V_Gibbs_energy_at_1_bar_kJ_per_mol": {"298 K": 287, "500 K": 253, "700 K": 219}, "D3(BJ)_dispersion's_part_of_PBE0's_value_kJ_per_mol": 8.7}, "the_broken_bond_in_PBE0-D3(BJ)": {"ligand": "Me", "distances_Å": {"Ge–C": 1.954}, "bond_order": 0.91, "relaxed_force_constant_N_per_m": 254, "ligand's_intrinsic_charge_e": -0.26, "ligand's_Bader_charge_e": -0.4, "electronic_energy_to_part_the_unrelaxed_fragments_kJ_per_mol": 378, "their_relaxation_afterwards_kJ_per_mol": {"the rest": -1, "the ligand": -34}}, "ceilings_on_the_rate": {"method": "A rough ceiling, as no path was searched: the equilibrium constant, times the rate at which the two products would rejoin if every collision of hard spheres 5 Å across did so, and at most kT/h. A barrier to rejoining, a change of spin or the need to line up makes the real rate lower, perhaps by powers of ten. It's the forward rate alone, in the high-pressure limit, so a small molecule at a reactor's pressure can be far slower, and a surface far faster. The rates aren't checked against measurements, and an error of 10 kJ/mol changes one 8-fold at 300 °C. The methods share their entropies, whose error can be tenfold too, and isn't in the spread.", "200 °C": {"log10_of_the_rate_per_s": {"ωB97M-V": -18.4, "PBE0-D3(BJ)": -17.4, "r²SCAN-D4": -15.5, "ωB97M(2)": -19.1, "CCSD(T)": -18.6}, "spread_across_methods_in_powers_of_ten": 3.6, "in_ωB97M-V": {"set_by": "the products' parting", "ΔH_kJ_per_mol": 337, "log10_of_the_prefactor_of_exp(−ΔH/RT)_per_s": 18.9}}, "300 °C": {"log10_of_the_rate_per_s": {"ωB97M-V": -11.9, "PBE0-D3(BJ)": -11.1, "r²SCAN-D4": -9.5, "ωB97M(2)": -12.5, "CCSD(T)": -12.1}, "spread_across_methods_in_powers_of_ten": 3.0, "in_ωB97M-V": {"set_by": "the products' parting", "ΔH_kJ_per_mol": 337, "log10_of_the_prefactor_of_exp(−ΔH/RT)_per_s": 18.8}}, "400 °C": {"log10_of_the_rate_per_s": {"ωB97M-V": -7.4, "PBE0-D3(BJ)": -6.7, "r²SCAN-D4": -5.4, "ωB97M(2)": -7.9, "CCSD(T)": -7.6}, "spread_across_methods_in_powers_of_ten": 2.5, "in_ωB97M-V": {"set_by": "the products' parting", "ΔH_kJ_per_mol": 336, "log10_of_the_prefactor_of_exp(−ΔH/RT)_per_s": 18.7}}}, "species": [{"species": "GeMe3Et", "name": "ethyltrimethylgermane", "formula": "C5H14Ge", "spin": "singlet", "starts_relaxed": {"by the learned potential": 24, "by DFT, until clearly higher": 2}, "in_PBE0-D3(BJ)": {"bonds_to_the_centre": [{"ligand": "Me", "count": 3, "distances_Å": {"Ge–C": 1.953}, "bond_order": 0.91, "relaxed_force_constant_N_per_m": 254, "ligand's_intrinsic_charge_e": -0.26}, {"ligand": "Et", "count": 1, "distances_Å": {"Ge–C": 1.96}, "bond_order": 0.89, "relaxed_force_constant_N_per_m": 249, "ligand's_intrinsic_charge_e": -0.24}], "angles_degrees": {"C–Ge–C": [109, 110]}, "centre's_charge_e": {"intrinsic": 1.01, "Bader": 1.6}, "dipole_moment_D": 0.1, "highest_filled_level_eV": -7.57, "orbital_gap_eV": 7.31, "zero_point_energy_kJ_per_mol": 459.5, "entropy_at_298_K_J_per_mol_K": 424, "strongest_harmonic_infrared_bands_[cm⁻¹,km/mol]": [[605, 56], [837, 134], [3037, 41], [3051, 46], [3143, 67]], "atoms_Å": "Ge 0.000 0.000 0.000; C 1.136 0.254 -1.569; H 0.585 0.037 -2.485; H 1.999 -0.412 -1.523; H 1.498 1.282 -1.619; C 1.036 0.348 1.618; H 1.410 1.373 1.621; H 0.419 0.205 2.506; H 1.890 -0.329 1.681; C -0.656 -1.840 0.030; H -1.304 -2.001 0.893; H 0.179 -2.540 0.093; H -1.223 -2.065 -0.874; C -2.382 1.064 -1.323; C -1.519 1.236 -0.081; H -1.806 1.229 -2.237; H -2.802 0.057 -1.382; H -3.220 1.766 -1.338; H -2.115 1.091 0.824; H -1.121 2.254 -0.028"}}, {"species": "GeMe2Et", "name": "ethyldimethylgermanium", "formula": "C4H11Ge", "spin": "doublet", "⟨S²⟩_in_ωB97M-V": 0.751, "starts_relaxed": {"by the learned potential": 24, "by DFT, until clearly higher": 3}, "in_PBE0-D3(BJ)": {"bonds_to_the_centre": [{"ligand": "Me", "count": 2, "distances_Å": {"Ge–C": 1.964}, "bond_order": 0.94, "relaxed_force_constant_N_per_m": 236, "ligand's_intrinsic_charge_e": -0.24}, {"ligand": "Et", "count": 1, "distances_Å": {"Ge–C": 1.971}, "bond_order": 0.92, "relaxed_force_constant_N_per_m": 228, "ligand's_intrinsic_charge_e": -0.22}], "angles_degrees": {"C–Ge–C": [109, 110]}, "centre's_charge_e": {"intrinsic": 0.69, "Bader": 1.11}, "centre's_intrinsic_spin_population": 0.84, "dipole_moment_D": 0.68, "highest_filled_level_eV": -5.2, "orbital_gap_eV": 3.29, "zero_point_energy_kJ_per_mol": 361.0, "entropy_at_298_K_J_per_mol_K": 397, "strongest_harmonic_infrared_bands_[cm⁻¹,km/mol]": [[591, 33], [794, 33], [839, 43], [3040, 62], [3117, 32]], "atoms_Å": "Ge 0.000 0.000 0.000; C 0.871 -0.074 -1.759; H 0.131 0.008 -2.554; H 1.575 0.758 -1.847; H 1.418 -1.008 -1.884; C -1.040 1.658 0.140; H -0.378 2.516 -0.006; H -1.505 1.739 1.123; H -1.820 1.686 -0.621; C 2.314 -1.234 1.320; C 1.369 -0.048 1.417; H 3.070 -1.214 2.110; H 2.844 -1.247 0.365; H 1.776 -2.180 1.406; H 0.857 -0.030 2.382; H 1.920 0.897 1.337"}}, {"species": "Me", "name": "methyl radical", "formula": "CH3", "smiles": "[CH3]", "spin": "doublet", "⟨S²⟩_in_ωB97M-V": 0.753}], "run_times": ["search over shapes, conformers and spins, with the learned potential OrbMol-v2, 3 runs (4 to 20 atoms): 14 to 94 s each on 4 vCPUs (AMD EPYC).", "PBE0-D3(BJ) relaxations and vibrations, in the DFT code, 2 runs (16 to 20 atoms): 164 to 175 s each on 8 vCPUs (AMD EPYC).", "single points in four functionals, with PBE0's charges and bond orders, in the DFT code, 2 runs (16 to 20 atoms): 60 to 86 s each on 8 vCPUs (AMD EPYC).", "PBE0-D3(BJ) relaxations and vibrations, in the DFT code (4 atoms): 14 s on 4 vCPUs (Intel Xeon).", "single points in four functionals, with PBE0's charges and bond orders, in the DFT code (4 atoms): 15 s on 4 vCPUs (AMD EPYC).", "CCSD(T) in a triple-zeta basis, and MP2 in a quadruple-zeta one, in the DFT code, 2 runs (16 to 20 atoms): 238 to 489 s each on 16 vCPUs (AMD EPYC).", "CCSD(T) in a triple-zeta basis, and MP2 in a quadruple-zeta one, in the DFT code (4 atoms): 4 s on 4 vCPUs (AMD EPYC).", "PBE0-D3(BJ) single points of the two unrelaxed fragments, in the DFT code (16 atoms): 7 s on 4 vCPUs (AMD EPYC)."]}